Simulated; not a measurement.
{"formula": "YCu2Te3", "space_group": "C2/m", "property": "plasma frequency and Fermi velocity", "method": {"name": "r²SCAN+rVV10", "program": "The DFT code and BoltzTraP2 26.3.1", "known_error": "In our tests on 28 metals, its plasma frequencies missed the measured ones by 13% in the median and were mostly too high, most of all in the magnets Fe and FeSn, at 1.7 and 2.6 times the measured."}, "notes": ["BoltzTraP2 interpolated the bands from 3956 irreducible k-points. The sums over the Fermi surface are at 300 K, without spin–orbit coupling. The plasma frequency is Drude's, unscreened. All electrons are taken to have one mean free path λ, which isn't calculated. Correlations that make electrons heavier are left out."], "structure": {"cell": {"a": 21.337, "b": 4.074, "c": 7.522, "beta": 100.24}, "sites": [["Y", "4i", 0.1524, 0, 0.0268], ["Cu", "4i", 0.2112, 0, 0.416], ["Cu", "4i", 0.4504, 0, 0.8563], ["Te", "4i", 0.0883, 0, 0.3523], ["Te", "4i", 0.2486, 0, 0.7596], ["Te", "4i", 0.4308, 0, 0.1879]], "relaxed_in": "r²SCAN+rVV10", "starting_structure": "a calculated one from the Alexandria database"}, "values": {"plasma_frequency_eV": 2.35, "rms_fermi_velocity_1e5_m_per_s": 3.69, "resistivity_times_mean_free_path_1e-16_ohm_m2": 34.1, "lowest_plasma_frequency_eV": 1.61, "highest_plasma_frequency_eV": 3.24, "resistivity_times_mean_free_path_along_best_axis_1e-16_ohm_m2": 17.7, "resistivity_times_mean_free_path_along_worst_axis_1e-16_ohm_m2": 75.1}, "ground_state": {"method": "r²SCAN+rVV10", "program": "dft", "energy_above_hull_meV_per_atom": 59, "magnetic_order": "none"}, "notes_on_the_results": {"notes": ["The plasma frequency is 3.24 eV along b, 1.84 at 5° from a and 1.61 at 5° from the normal to the ab plane, with a root mean square of 2.35. On their own k-mesh, these sums have 0.41 states per eV and atom at the Fermi level.", "The resistivity times λ is 17.7 × 10⁻¹⁶ Ω m² along b, 54.8 at 2° from a and 75.1 at 2° from the normal to the ab plane, with a harmonic mean of 34.1."]}, "run_times": {"this_property": ["r²SCAN+rVV10 single point with band energies, 13 runs (12 atoms, 150 k-points): from 15 s (bands at 74 k-points) to 96 s (bands at 989 k-points) on 16 vCPUs, summing to 12 min.", "BoltzTraP2, band interpolation and Boltzmann transport, 4 runs (12 atoms, 7 bands): from 3 s (74 irreducible k-points) to 12 s (1,497 irreducible k-points) on 4 vCPUs, summing to 22 s.", "BoltzTraP2, band interpolation and Boltzmann transport (12 atoms, 7 bands, 3,956 irreducible k-points): 50 s on 32 vCPUs (AMD EPYC).", "Together these used 3.6 vCPU-hours."]}}